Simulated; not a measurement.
{"formula": "Sr3La4O9", "space_group": "R3", "property": "Bader charges", "method": {"name": "r²SCAN, with Bader's analysis of the density", "program": "our DFT code", "known_error": "In our tests on over 100 crystals, our DFT code's and VASP's mean charges of an element differed by 0.01 e in the median, and by about 0.3 e at most, in perchlorates, where our DFT code's match a calculation with all the electrons."}, "notes": ["A Bader charge is not an oxidation state: in a salt it's usually smaller, and in an alloy it also counts how the atoms share the space.", "Our own script averages the atoms' charges, and gives any maximum of the density on a bond between two like atoms of a non-metal or metalloid to those atoms.", "The remaining notes are on the crystal's structure and ground state.", "The gap in r²SCAN is typically 20 to 30% too narrow, by our tests."], "structure": {"cell": {"a": 6.197, "c": 26.864}, "sites": [["Sr", "3a", 0, 0, 0], ["Sr", "3a", 0, 0, 0.1804], ["Sr", "3a", 0, 0, 0.5676], ["La", "3a", 0, 0, 0.3085], ["La", "3a", 0, 0, 0.4365], ["La", "3a", 0, 0, 0.7412], ["La", "3a", 0, 0, 0.8727], ["O", "9b", 0.0002, 0.6186, 0.1522], ["O", "9b", 0.0206, 0.6443, 0.0376], ["O", "9b", 0.0496, 0.3376, 0.9239]], "relaxed_in": "r²SCAN", "starting_structure": "a calculated one from the Alexandria database"}, "values": {"mean_charges_e": {"Sr": 1.58, "La": 2.05, "O": -1.44}, "mean_basin_volumes_Å3": {"Sr": 18.8, "La": 19.7, "O": 18.1}}, "ground_state": {"method": "r²SCAN", "program": "our DFT code", "energy_above_hull_meV_per_atom": 113, "magnetic_order": "none"}, "notes_on_the_results": {"notes": ["The remaining notes are on the crystal's structure and ground state.", "Another structure of this formula, one from the Materials Project in space group Cc, lies 74 meV per atom below the crystal."]}, "run_times": {"this_property": ["Our DFT code, r²SCAN single point with Bader charges (16 atoms, 196 k-points): 12 s on 16 vCPUs (AMD EPYC)."]}}